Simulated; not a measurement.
{"formula": "Ag2Al2Te3S", "space_group": "C2", "property": "surface energy and band edges", "of": {"face": "(0 0 1)", "terminations": ["Te, with Al at 0.66 Å beneath it as cut", "Ag, with Te at 0.92 Å beneath it as cut"]}, "method": {"name": "r²SCAN+rVV10 on a slab, with HSE06 for the band edges that are marked so", "program": "dft", "known_error": "In our tests on ten faces, ionisation energies were on average 0.4 eV off in HSE06 and 0.8 in r²SCAN, and up to 1.1 and 1.7 too low (MgO), and seven faces' affinities 0.3 and 0.4 eV off on average, and up to 0.9 and 1.2; the surface energy is untested."}, "notes": ["The cut breaks 4.9 Ag–Te (2.76 to 2.79 Å), 2.5 Ag–S (2.55 Å) and 2.5 Al–Te (2.62 Å) bonds per nm², for the two new faces together.", "The slab's two sides differ, so its energy and stress are their means, and any pair of numbers is in the order of the terminations.", "The slab is bare and stoichiometric. A learned potential (PET-OMat) chose its cut and starting positions, from which r²SCAN+rVV10 relaxed it, with its middle held. A reconstruction may have been missed.", "The values leave out spin–orbit coupling.", "The remaining notes are on the crystal's structure and ground state.", "r²SCAN+rVV10 puts Cu's and Ag's filled d levels too high, so such a compound's gap is typically 0.6 to 1.1 eV too narrow, and can close."], "caution": "Some of these results are doubtful; see the notes after them.", "values": {"mean_surface_energy_J_per_m2": 0.48, "ionisation_energy_eV": [5.61, 5.41], "electron_affinity_eV": [3.91, 3.71], "ionisation_energy_hse06_eV": [5.91, 5.69], "electron_affinity_hse06_eV": [3.76, 3.53], "mean_tensile_surface_stress_averaged_over_directions_N_per_m": 0.2, "outer_atoms_move_out_from_slab_middle_A": [{"Te": 0.06}, {"Ag": -1.19}]}, "structure": {"cell": {"a": 12.931, "b": 6.252, "c": 6.12, "beta": 116.75}, "sites": [["Ag", "4c", 0.1121, 0, 0.8313], ["Al", "4c", 0.1183, 0.4647, 0.3849], ["Te", "2a", 0, 0.7032, 0], ["Te", "4c", 0.2476, 0.2207, 0.2635], ["S", "2b", 0, 0.2751, 0.5]], "relaxed_in": "r²SCAN+rVV10", "starting_structure": "a calculated one, made by putting other elements into a structure from the Materials Project or the Crystallography Open Database and relaxing it with the learned potential PET-OMat", "slab": {"atoms": 32, "thickness_A": 21.9, "surface_cell": {"a": 6.25, "b": 7.18, "gamma": 115.8}}}, "ground_state": {"method": "r²SCAN+rVV10", "program": "dft", "energy_above_hull_meV_per_atom": 37, "magnetic_order": "none"}, "notes_on_the_results": {"notes": ["Those differ slightly, which adds to the error of any difference between the runs, and can by itself fail a check.", "Relaxing moves Ag atoms by up to 1.3 Å, so the values are of a face that has rearranged, and may no longer end as it was cut."]}, "run_times": {"this_property": ["The learned potential PET-OMat, first guess at the structure, which DFT may not use (8 atoms): 7 s on 4 vCPUs (AMD EPYC).", "The learned potential PET-OMat, screening and relaxations of candidate slabs, 3 runs (at most 128 atoms): from 68 s (1 face) to 8.5 min (15 faces) on 16 vCPUs (AMD EPYC), summing to 12 min.", "r²SCAN+rVV10 single point, 13 runs: from 8 s (8 atoms, 54 k-points) to 1.7 min (24 atoms, 12 k-points, cell with vacuum) on 4 vCPUs, summing to 9.5 min.", "r²SCAN+rVV10 single point, 3 runs (cell with vacuum): from 14 s (24 atoms, 12 k-points) to 29 s (40 atoms, 9 k-points) on 16 vCPUs (AMD EPYC), summing to 68 s.", "r²SCAN+rVV10 relaxation in a fixed cell, 3 runs (24 atoms, 9 k-points, cell with vacuum): from 46 s (5 steps) to 2.0 min (6 steps) on 4 vCPUs, summing to 3.7 min.", "r²SCAN+rVV10 relaxation in a fixed cell, 3 runs (9 k-points, cell with vacuum): from 37 s (24 atoms, 7 steps) to 1.8 min (32 atoms, 5 steps) on 16 vCPUs, summing to 3.2 min.", "r²SCAN+rVV10 relaxation in a fixed cell (24 atoms, 9 k-points, cell with vacuum, 7 steps): 5 s on one H100 GPU.", "r²SCAN+rVV10 single point with band energies, 5 runs (bands at 20 k-points, cell with vacuum): from 47 s to 71 s (both of those: 32 atoms, 12 k-points) on 16 vCPUs (AMD EPYC), summing to 4.7 min.", "HSE06 single point with band energies (8 atoms, 50 k-points, bands at 4 k-points): 21 s on 16 vCPUs (AMD EPYC).", "r²SCAN+rVV10 single point with band energies, 2 runs (8 atoms, bands at 1 k-point): 7 s (50 k-points) and 8 s (32 k-points) on 4 vCPUs.", "HSE06 single point (24 atoms, 4 k-points, cell with vacuum): 5.2 min on 16 vCPUs (AMD EPYC).", "r²SCAN+rVV10 relaxation in a fixed cell, 3 runs (9 k-points, cell with vacuum): from 34 s (32 atoms, 5 steps) to 49 s (40 atoms, 6 steps) on 16 vCPUs (AMD EPYC), summing to 2.1 min.", "r²SCAN+rVV10 single point, 3 runs (cell with vacuum): from 17 s to 28 s (both of those: 32 atoms, 12 k-points) on 16 vCPUs (AMD EPYC), summing to 66 s.", "r²SCAN+rVV10 single point, 4 runs (24 atoms, 4 k-points, cell with vacuum): 22 to 25 s each on 4 vCPUs (AMD EPYC), summing to 92 s.", "HSE06 single point, 4 runs (24 atoms, 4 k-points, cell with vacuum): 23 to 33 s each on 16 vCPUs (AMD EPYC), summing to 2.0 min.", "Together these used 9.5 vCPU-hours and 5 s of an H100.", "These runs were for 5 cuts of its faces together."]}}